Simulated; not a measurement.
{"formula": "NaSc(SeO3)2", "space_group": "Pnma", "property": "relaxed structure and ground state", "method": {"name": "PBE", "program": "VASP 6.6.1", "in_general": "The crystal is relaxed with density functional theory in VASP, a plane-wave PAW code, using PBE, a GGA functional, with spin. DFT starts from a learned potential's guess (PET-MAD or PET-OMat) where that lies near the starting structure, and from the starting structure too where the guess goes far. A few collinear magnetic orders are tried wherever a moment survives, and the relaxation keeps the starting symmetry unless such an order lowers it. All this is at 0 K, for perfectly ordered crystals, without zero-point energy, spin–orbit coupling, a Hubbard U or long-range dispersion forces. VASP gives the energies, forces and stresses, and our own optimiser moves the atoms and the cell, with the stress corrected for the finite cutoff."}, "structure": {"cell": {"a": 13.023, "b": 5.564, "c": 8.333}, "sites": [["Na", "4c", 0.1044, 0.25, 0.016], ["Sc", "4c", 0.3967, 0.25, 0.1988], ["Se", "4c", 0.2093, 0.25, 0.4986], ["Se", "4c", 0.4319, 0.25, 0.7827], ["O", "4c", 0.3352, 0.25, 0.435], ["O", "4c", 0.4714, 0.25, 0.9789], ["O", "8d", -0.0004, 0.5123, 0.2015], ["O", "8d", 0.2139, 0.0066, 0.6268]], "relaxed_in": "PBE", "starting_structure": "a measured one from the Crystallography Open Database", "before_relaxation": {"space_group": "Pnma", "cell": {"a": 12.807, "b": 5.465, "c": 8.141}, "sites": [["Na", "4c", 0.1139, 0.25, 0.0119], ["Sc", "4c", 0.4001, 0.25, 0.1999], ["Se", "4c", 0.2076, 0.25, 0.4948], ["Se", "4c", 0.4312, 0.25, 0.7818], ["O", "4c", 0.3338, 0.25, 0.4359], ["O", "4c", 0.4751, 0.25, 0.9762], ["O", "8d", 0.0029, 0.5123, 0.1993], ["O", "8d", 0.2102, 0.0089, 0.6233]]}}, "values": {"volume_Å3_per_atom": 15.1, "density_g_per_cm3": 3.54, "formation_energy_eV_per_atom": -1.718, "band_gap_eV": 3.89, "least_direct_gap_eV": 3.89, "magnetic_order": "none"}, "measured": ["Measured at 298 K: a = 12.807 Å, b = 5.465 Å and c = 8.141 Å (Song and Ok, Inorganic Chemistry, 2015; COD 4342919). The relaxed volume is 6.0% larger. In the measured cell, the relaxed fractional coordinates put every atom within 0.13 Å of its measured place."], "notes_on_the_results": {"notes": ["Relaxed NaSc(SeO₃)₂: space group Pnma, 40 atoms in the primitive cell, 15.10 Å³ per atom, 3.54 g/cm³", "Neighbours: Na has 8 O at 2.53 to 2.97 Å [1 more O at 3.53 Å]. Sc has 6 O (1 at 2.07, 3 at 2.12 and 2 at 2.15 Å) [ScO₆ octahedron, angles 83 to 94°]. Se1 and Se2 have 3 O at 1.71 to 1.73 Å [SeO₃ trigonal pyramid]. O1 has 1 Se at 1.72 Å, 1 Sc at 2.12 Å (Se–O–Sc 130°) and 2 Na at 2.97 Å. O2 has 1 Se at 1.71 Å and 1 Sc at 2.07 Å (Se–O–Sc 135°). O3 has 1 Se at 1.73 Å, 1 Sc at 2.15 Å (Se–O–Sc 134°) and 2 Na at 2.53 and 2.62 Å. O4 has 1 Se at 1.73 Å, 1 Sc at 2.12 Å (Se–O–Sc 133°) and 1 Na at 2.91 Å. The shortest Na–Sc distance is 3.60 Å and Na–Na 3.90 Å.", "Formation energy: −1.718 eV per atom, from bcc Na (space group Im-3m), hcp Sc (space group P6_3/mmc), trigonal Se (space group P3_121) and O₂ molecules.", "Magnetism: no moments survive from a start with parallel spins.", "Band gap (PBE): 3.89 eV, direct, at Γ. The conduction bands are as low at a point near k = (0, 0.07, 0.42), to within 0.01 eV. Here k is in the reciprocal axes of the conventional cell."]}, "run_times": {"this_calculation": ["The learned potential PET-MAD, first guess at the structure, which DFT may not use (40 atoms): 17 s on 4 vCPUs (AMD EPYC).", "VASP, PBE single point, 2 runs (40 atoms): 2.8 min (12 k-points, spin-polarised, light settings) and 4.9 min (36 k-points) on 32 vCPUs.", "The learned potential PET-OMat, finite-difference Hessian to precondition DFT's relaxation (40 atoms): 12 s on 4 vCPUs (Intel Xeon).", "VASP, PBE relaxation (40 atoms, 12 k-points, 4 steps): 5.0 min on 32 vCPUs (Intel Xeon).", "VASP, PBE single point with band energies (40 atoms, 16 k-points, bands at 75 k-points): 17 min on 32 vCPUs (AMD EPYC).", "Together these used 16 vCPU-hours."]}}